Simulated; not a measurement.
{"formula": "Na4WO5", "space_group": "P-1", "property": "lattice thermal conductivity", "of": {"temperature_K": 300}, "method": {"name": "the phonons' Boltzmann equation with three-phonon, four-phonon and isotope scattering, and wave-like tunnelling between branches, on forces from r²SCAN", "program": "Our DFT code, phono3py 4.13 and FourPhonon 1.3, with our own scripts for the force constants", "known_error": "Our test against measurement left out runs that failed such a check."}, "notes": ["The crystal is taken as perfectly ordered, and any mixing of its elements on one kind of site, as in a solid solution, would usually lower the conductivity, and greatly if their masses differ widely.", "Wavevectors q are in the reciprocal axes of the conventional cell.", "The values leave out spin–orbit coupling.", "The remaining notes are on the crystal's structure and ground state.", "In a wide-gap oxide of Ti, V, Nb, Ta, Mo or W, the gap in r²SCAN is typically 0 to 15% below the measured edge of absorption, by our tests."], "caution": "Some of these results are doubtful; see the notes after them.", "structure": {"cell": {"a": 5.635, "b": 5.657, "c": 8.425, "alpha": 101.3, "beta": 109.23, "gamma": 102.13}, "sites": [["Na", "1a", 0, 0, 0], ["Na", "1g", 0, 0.5, 0.5], ["Na", "2i", 0.1947, 0.4873, 0.9042], ["Na", "2i", 0.1977, 0.0019, 0.3974], ["Na", "2i", 0.378, 0.49, 0.2918], ["W", "2i", 0.3974, 0.9978, 0.793], ["O", "2i", 0.0642, 0.7796, 0.7585], ["O", "2i", 0.2402, 0.2107, 0.6841], ["O", "2i", 0.2602, 0.7864, 0.1563], ["O", "2i", 0.4076, 0.7802, 0.5995], ["O", "2i", 0.4222, 0.1923, 0.0363]], "relaxed_in": "r²SCAN", "starting_structure": "a calculated one from the Materials Project"}, "values": {"conductivity_W_per_m_K": null}, "ground_state": {"method": "r²SCAN", "program": "our DFT code", "energy_above_hull_meV_per_atom": 0, "magnetic_order": "none"}, "notes_on_the_results": {"notes": ["The conductivity isn't settled, since the mesh of phonons is too coarse for it.", "The solution itself came to 2.20 W/(m K), as a mean over directions. That and the figures below may be far off, and count as no values. The force constants were fitted to the forces in 142 randomly displaced supercells, with Born charges found by perturbation theory in our DFT code with r²SCAN.", "By direction, the solution came to 2.43 W/(m K) along a, 2.19 along b and 1.88 along c, and its principal values are 1.83, 2.30 and 2.47. The lowest lies 18° from c. These values by direction aren't settled, since the mesh of phonons is too coarse for them.", "The heat capacity is 2.78 MJ/(m³ K). In displacements as large as classical thermal motion's, the cubic forces are 19% of the harmonic ones. The strongest bonds set that figure, which says little of a loosely held atom. Over all the modes, most of which carry little heat, the phonons' widths are on average 4.2% of their frequencies, and would be 2.6% without four-phonon scattering. Four-phonon collisions make 16% of the scattering of those that carry the heat.", "Half of the heat is carried by phonons below 47 cm⁻¹, and nine tenths below 268, in a spectrum that reaches 798. Half is carried by free paths of over 18 nm, in modes that hold 0.34% of the heat capacity. Half is carried by phonons that are faster than 3.0 km/s, and half by those that live longer than 5.8 ps. These medians follow whichever modes still carry the heat, so more scattering can raise them.", "By frequency, in steps of 100 cm⁻¹ from zero, the shares of the heat are 76, 10, 6, 2, 1 and 2%, with 3% above 600. By branch, counted from the lowest at each wavevector, the first 6 carry 12, 31, 21, 6, 7 and 2%, and the other 54 together 21%.", "These are the 8 modes with the largest shares of the heat on this mesh of 405 wavevectors, each with its number of equivalent wavevectors, its frequency, speed and lifetime, and their joint share: branch 2 at q = (1/9, 0, 0), ×2, 25 cm⁻¹, 3.4 km/s, 67 ps, 6.5%; branch 3 at q = (0, 1/9, 0), ×2, 38 cm⁻¹, 5.3 km/s, 24 ps, 5.4%; branch 3 at q = (1/9, 0, 0), ×2, 40 cm⁻¹, 5.3 km/s, 15 ps, 3.4%; branch 3 at q = (1/9, −1/9, 0), ×2, 41 cm⁻¹, 4.8 km/s, 15 ps, 2.9%; branch 2 at q = (0, 0, 1/5), ×2, 30 cm⁻¹, 3.3 km/s, 27 ps, 2.8%; branch 2 at q = (1/9, 0, −1/5), ×2, 31 cm⁻¹, 3.4 km/s, 25 ps, 2.7%; branch 2 at q = (1/9, −1/9, 0), ×2, 29 cm⁻¹, 3.6 km/s, 23 ps, 2.4%; branch 3 at q = (1/9, 0, −1/5), ×2, 46 cm⁻¹, 4.8 km/s, 11 ps, 2.4%. The modes nearest Γ also stand for the longer waves that the mesh misses, so their shares, and those of the lowest frequencies, depend on the mesh. The four-phonon rates are sampled at random, so the lifetime and share of a mode that is scattered mostly that way can be far off.", "It would be 31% higher without four-phonon scattering, the same with one isotope of each element, and the same by relaxation times, which treat every collision as resisting the flow. Tunnelling between modes gives 19% of it, or 0.43 W/(m K), which is left out of the shares of the heat above. Our own correction for the longest sound waves, which phono3py's mesh samples poorly, gives 14% of the conductivity. In grains of 100 nm, whose walls scatter every phonon, it is 1.72 W/(m K), or 78% as much. That includes 0.43 W/(m K) of tunnelling, which was calculated again with the walls' scattering added to the modes' widths. Of the heat in those grains, tunnelling aside, half is carried below 72 cm⁻¹ and nine tenths below 366, and the lowest three branches carry 53%. Tunnelling isn't calculated again for the mean values without four-phonon scattering and with one isotope of each element, but is held at 0.43 W/(m K).", "By the fitted force constants, the lowest optical mode at Γ is 60 cm⁻¹, with 78% of its kinetic energy on W and 13% on Na; and the lowest mode of the waves that double the cell, at q = (0, 0, 1/2), is 47 cm⁻¹, with 57% of its kinetic energy on W, 22% on Na and 21% on O. A mode can be low because its atoms are heavy, so these shares needn't show which atom is held most loosely.", "At 300 K its phonons are strongly damped. Heat then also shifts their frequencies, which is left out, and can change the value by a third or more.", "A separate calculation of its harmonic spectrum, by frozen waves, found no imaginary mode at its own wavevectors.", "The remaining notes are on the crystal's structure and ground state.", "An estimate puts this formula's other structure higher. It rests on a stored DFT result in VASP's r²SCAN+rVV10, shifted by a fit to the scale of our DFT code's r²SCAN. Only the shift depends on a structure that a learned potential relaxed."]}, "run_times": {"this_property": ["Drawing of randomly displaced supercells: 4 s on 4 vCPUs (AMD EPYC).", "Our DFT code, r²SCAN single point, 20 runs (60 atoms): from 15 s (4 k-points) to 26 s (6 k-points) on 4 vCPUs (AMD EPYC), summing to 6.5 min.", "Our DFT code, r²SCAN single point, 126 runs: from 5 s (60 atoms, 2×2×2 k-mesh) to 21 s (100 atoms, 2×2×2 k-mesh) on 16 vCPUs (AMD EPYC), summing to 27 min.", "Our DFT code, r²SCAN DFPT permittivity and Born charges with their ground state (20 atoms, 48 k-points, further k-points of its own for the field's response): 28 s on 4 vCPUs (AMD EPYC 9R45).", "phono3py and FourPhonon, phonon Boltzmann transport with three-phonon scattering and randomly sampled four-phonon processes, after a fit of force constants to given forces (20 atoms, 405 three-phonon q-points): 17 min on 16 vCPUs (AMD EPYC).", "Together these used 12 vCPU-hours."]}}